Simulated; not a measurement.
{"formula": "VO2", "space_group": "C2/m", "property": "Raman spectrum", "method": {"name": "harmonic modes at Γ, from force constants by displacements in r²SCAN+U", "program": "The DFT code, with our own scripts for the modes and their symmetries", "known_error": "In our tests on 8 metals, half of 23 measured Raman lines were met within 2.1%, but three were 13 to 15% off."}, "notes": ["Only a few kinds of bond are examined in naming a mode's motion, so it may also stretch others.", "The lines' areas aren't calculated.", "The magnetic order has less symmetry than the atoms, and the modes are averaged over its domains, so any splitting that it causes is left out.", "Scattering by magnons is left out.", "The k-points can move a metal's low modes far: in our tests a denser mesh raised one by half in one metal, and made a large imaginary one real in another.", "Wavevectors q are in the reciprocal axes of the conventional cell.", "The remaining notes are on the crystal's structure and ground state.", "A real form can lie above another if it is made at high pressure or temperature. DFT can also misrank two forms, as r²SCAN puts rutile above anatase, and hcp Co above bcc.", "r²SCAN+U can choose the wrong magnetic order, or give one to a crystal that really has none.", "A U can give moments to a compound with one d electron that really has none, as it does the metal SrVO₃, and VO₂, whose ions really pair."], "caution": "Some of these results are doubtful; see the notes after them.", "values": {"lines_allowed_by_symmetry": 18, "strongest_line_cm-1": null, "strongest_line_percent_of_area": null, "strongest_line_efficiency_1e-9_per_cm_per_sr": null, "total_efficiency_1e-9_per_cm_per_sr": null, "lines": [{"frequency_cm-1": 115, "symmetry": "Bg", "kinetic_energy_and_motion": "V 95%"}, {"frequency_cm-1": 152, "symmetry": "Ag", "kinetic_energy_and_motion": "V 73%, O 27%"}, {"frequency_cm-1": 175, "symmetry": "Ag", "kinetic_energy_and_motion": "O 71%, V 29%"}, {"frequency_cm-1": 178, "symmetry": "Bg", "kinetic_energy_and_motion": "V 72%, O 28%"}, {"frequency_cm-1": 205, "symmetry": "Ag", "kinetic_energy_and_motion": "V 67%, O 33%"}, {"frequency_cm-1": 268, "symmetry": "Bg", "kinetic_energy_and_motion": "O 95%"}, {"frequency_cm-1": 296, "symmetry": "Ag", "kinetic_energy_and_motion": "O 51%, V 49%"}, {"frequency_cm-1": 321, "symmetry": "Bg", "kinetic_energy_and_motion": "O 87%"}, {"frequency_cm-1": 334, "symmetry": "Ag", "kinetic_energy_and_motion": "O 76%, V 24%"}, {"frequency_cm-1": 391, "symmetry": "Ag", "kinetic_energy_and_motion": "O 79%, V 21%"}, {"frequency_cm-1": 406, "symmetry": "Ag", "kinetic_energy_and_motion": "O 66%, V 34%"}, {"frequency_cm-1": 437, "symmetry": "Ag", "kinetic_energy_and_motion": "O 73%, V 27%"}, {"frequency_cm-1": 488, "symmetry": "Ag", "kinetic_energy_and_motion": "O 55%, V 45%"}, {"frequency_cm-1": 500, "symmetry": "Bg", "kinetic_energy_and_motion": "O 89%; stretches V–O"}, {"frequency_cm-1": 521, "symmetry": "Ag", "kinetic_energy_and_motion": "O 95%; stretches V–O"}, {"frequency_cm-1": 622, "symmetry": "Ag", "kinetic_energy_and_motion": "O 98%; stretches V–O"}, {"frequency_cm-1": 657, "symmetry": "Bg", "kinetic_energy_and_motion": "O 96%; stretches V–O"}, {"frequency_cm-1": 914, "symmetry": "Ag", "kinetic_energy_and_motion": "O 74%, V 26%; stretches V–O"}], "optical_modes_by_where_symmetry_allows_them": {"Raman": "12Ag + 6Bg", "infrared": "5Au + 10Bu"}}, "structure": {"cell": {"a": 12.042, "b": 3.653, "c": 6.475, "beta": 106.49}, "sites": [["V", "4i", 0.1015, 0, 0.1848], ["V", "4i", 0.1923, 0, 0.7672], ["O", "4i", 0.0604, 0, 0.8724], ["O", "4i", 0.1337, 0, 0.5066], ["O", "4i", 0.2691, 0, 0.1581], ["O", "4i", 0.3623, 0, 0.7895]], "relaxed_in": "r²SCAN+U (U = 1 eV on V)", "starting_structure": "a measured one from the Crystallography Open Database"}, "ground_state": {"method": "r²SCAN+U", "program": "dft", "energy_above_hull_meV_per_atom": 8, "magnetic_order": "ferromagnetic"}, "notes_on_the_results": {"notes": ["In r²SCAN+U the crystal has no gap, so any laser would be in resonance.", "Its harmonic spectrum, by frozen waves, has a mode of 119i cm⁻¹ at q = (3/4, 1/4, −1/2), so the crystal may distort at 0 K, and all of this is for the undistorted structure. r²SCAN can invent an imaginary mode in a magnetic metal: in our test it gave a stable ferromagnet (hcp Co) a large one, in two programs.", "The remaining notes are on the crystal's structure and ground state.", "The crystal lies 8 meV per atom above another structure of this formula, one from our own calculations in space group P2_1/c.", "The crystal comes out as a metal with its U, which suits insulators: a U favours moments, and an order of charges or orbitals that would open a gap can be missed."]}, "run_times": {"this_property": ["r²SCAN+U finite-difference Γ-point phonons with their ground state (12 atoms, 756 k-points, spin-polarised): 68 min on 16 vCPUs (AMD EPYC)."]}}